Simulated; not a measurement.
{"formula": "Hf2ON2", "space_group": "P1", "property": "orbital make-up of the electronic states", "method": {"name": "r²SCAN, with Löwdin's projections of the states", "program": "our DFT code", "known_error": "In our tests on 61 crystals, our DFT code and VASP agreed within 0.05 eV on a centre and 1 point on a share nine times in ten, but another choice of orbitals often changes a share by 10 to 60% of itself, and typically moves a centre by 0.1 eV, or by 0.3 for an early metal's d and 0.7 for a metal's p."}, "notes": ["Our DFT code projects the states on free atoms' orbitals, made orthogonal by Löwdin's method, and our own script averages over energy, so counts and shares are approximate.", "A shell's centre is the mean energy of the middle 80% of its filled states, over all its element's atoms, and its marks are the means around their 10% and 90% points. Its count includes its share of the bonds, so a formally empty shell has one too.", "What a shell has below the lowest energy that is counted, as in the 2s bands of N, O and F, is left out, so its count can be short.", "Energies are from the valence-band top, and states are counted down to −12 eV. A shell may have gaps between its marks, so its centre is a mean and needn't be a level. Weight in a distant band can pull a mark far out, and the centre too.", "The shares of the highest filled and the lowest empty state are means over any states that are degenerate with them. Those within 0.3 eV can differ, since a flatter band nearby can outweigh that state.", "The rest of the states lies in shells that aren't named, such as most elements' outer s, or in no orbital, as between the atoms. Most metals' empty p shells aren't projected on, so their neighbours' counts and shares take in part of that weight.", "These states are calculated without spin–orbit coupling, which would split Hf 5d.", "The remaining notes are on the crystal's structure and ground state.", "The gap in r²SCAN is typically 20 to 30% too narrow, by our tests."], "structure": {"cell": {"a": 8.684, "b": 8.697, "c": 8.715, "alpha": 109.47, "beta": 109.41, "gamma": 109.33}, "sites": [["Hf", "1a", 0, 0, 0], ["Hf", "1a", 0, 0.4886, 0.4977], ["Hf", "1a", 0.0416, 0.7482, 0.2729], ["Hf", "1a", 0.2101, 0.4549, 0.2372], ["Hf", "1a", 0.2378, 0.7639, 0.0168], ["Hf", "1a", 0.2464, 0.2767, 0.5192], ["Hf", "1a", 0.2746, 0.0185, 0.7234], ["Hf", "1a", 0.4671, 0.2469, 0.2112], ["Hf", "1a", 0.4857, 0.4872, 0.9688], ["Hf", "1a", 0.4917, 0.9795, 0.4898], ["Hf", "1a", 0.5259, 0.7382, 0.7748], ["Hf", "1a", 0.7128, 0.955, 0.2414], ["Hf", "1a", 0.7489, 0.1961, 0.9528], ["Hf", "1a", 0.7543, 0.7077, 0.4564], ["Hf", "1a", 0.7824, 0.5264, 0.7389], ["Hf", "1a", 0.965, 0.2356, 0.699], ["O", "1a", 0.2325, 0.9787, 0.9442], ["O", "1a", 0.4636, 0.5006, 0.2222], ["O", "1a", 0.5094, 0.0379, 0.2582], ["O", "1a", 0.5483, 0.2687, 0.0082], ["O", "1a", 0.7207, 0.2625, 0.7227], ["O", "1a", 0.7625, 0.765, 0.7149], ["O", "1a", 0.7655, 0.7225, 0.2139], ["O", "1a", 0.9462, 0.4549, 0.2119], ["N", "1a", 0.0031, 0.2292, 0.9536], ["N", "1a", 0.0282, 0.765, 0.5332], ["N", "1a", 0.0411, 0.5217, 0.7608], ["N", "1a", 0.2264, 0.2511, 0.7637], ["N", "1a", 0.2422, 0.2182, 0.2574], ["N", "1a", 0.2584, 0.023, 0.4715], ["N", "1a", 0.2686, 0.5393, 0.5186], ["N", "1a", 0.2712, 0.7156, 0.2478], ["N", "1a", 0.4523, 0.7173, 0.9789], ["N", "1a", 0.4898, 0.952, 0.7183], ["N", "1a", 0.5345, 0.4809, 0.7518], ["N", "1a", 0.719, 0.4439, 0.4538], ["N", "1a", 0.7319, 0.9516, 0.4963], ["N", "1a", 0.7718, 0.001, 0.0339], ["N", "1a", 0.9604, 0.216, 0.4377], ["N", "1a", 0.9822, 0.7543, 0.0218]], "relaxed_in": "r²SCAN", "starting_structure": "a calculated one from the Materials Project"}, "values": {"filled_shells": {"Hf 5d": {"electrons_per_atom": 1.9, "centre_eV": -3.45, "lower_mark_eV": -5.4, "upper_mark_eV": -1.3}, "O 2p": {"electrons_per_atom": 5.0, "centre_eV": -4.25, "lower_mark_eV": -5.6, "upper_mark_eV": -1.9}, "N 2p": {"electrons_per_atom": 4.2, "centre_eV": -2.31, "lower_mark_eV": -4.4, "upper_mark_eV": -0.7}}, "shares_within_0.3_eV_of_the_valence_band_top_percent": {"N 2p": 82, "Hf 5d": 10, "O 2p": 4, "the rest": 5}, "shares_within_0.3_eV_of_the_conduction_band_bottom_percent": {"Hf 5d": 89, "N 2p": 6, "O 2p": 2, "the rest": 2}, "shares_of_the_highest_filled_state_percent": {"N 2p": 84, "Hf 5d": 8, "O 2p": 3, "the rest": 5}, "shares_of_the_lowest_empty_state_percent": {"Hf 5d": 91, "N 2p": 5, "O 2p": 2, "the rest": 2}}, "ground_state": {"method": "r²SCAN", "program": "our DFT code", "energy_above_hull_meV_per_atom": 2, "magnetic_order": "none"}, "run_times": {"this_property": ["Our DFT code, r²SCAN single point with density of states (40 atoms, 4×4×4 k-mesh, 8×8×8 k-mesh for the density of states): 27 min on 16 vCPUs (Intel Xeon)."]}}